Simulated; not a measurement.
{"formula": "Sr2TaO3N", "space_group": "Cmcm", "property": "dielectric response", "method": {"name": "r²SCAN perturbation theory, at 0 K", "program": "dft", "known_error": "In our tests against measurements, in r²SCAN, electronic permittivities over 5, in transition metals' compounds, were typically 16% too high (12 crystals)."}, "notes": ["In our tests on crystals that have gaps under 1.5 eV and no Pb or Bi, the electronic permittivity was up to 40% off.", "The indices and the reflectance, at normal incidence, hold well below the gap and above the vibrations, and the polarisability is by Clausius and Mossotti's relation. A single permittivity is a mean over directions, and the single index and the reflectance follow from the mean electronic permittivity. The principal indices are listed lowest first, and the birefringence is their spread.", "Tensors have x along a and y in the plane of a and b, and a Born tensor is that of the atom at its site's listed position, with a row for each direction of the field. An element's sites are numbered in the structure's order.", "The listed frequencies are harmonic, at Γ and transverse, with each degenerate set given once, and a negative one is imaginary. Stability away from Γ wasn't calculated.", "The values leave out spin–orbit coupling.", "The remaining notes are on the crystal's structure and ground state.", "The gap in r²SCAN is typically 20 to 30% too narrow, by our tests."], "caution": "Some of these results are doubtful; see the notes after them.", "structure": {"cell": {"a": 12.502, "b": 5.778, "c": 5.718}, "sites": [["Sr", "8g", 0.1444, 0.2299, 0.25], ["Ta", "4c", 0, 0.7319, 0.25], ["O", "4a", 0, 0, 0], ["O", "8g", 0.1604, 0.775, 0.25], ["N", "4b", 0, 0.5, 0]], "relaxed_in": "r²SCAN", "starting_structure": "a calculated one from the Open Quantum Materials Database"}, "values": {"static_permittivity": null, "electronic_permittivity": 5.05, "ionic_permittivity": null, "refractive_index": 2.25, "principal_refractive_indices": [2.043, 2.222, 2.456], "birefringence": 0.413, "reflectance_below_the_gap": 0.147, "electronic_polarisability_Å3_per_formula_unit": 14.2, "static_permittivity_tensor": null, "electronic_permittivity_tensor": [[4.17, 0, 0], [0, 4.94, 0], [0, 0, 6.03]], "born_charges_e": [{"site": "Sr", "mean": 2.44, "tensor": [[2.71, 0.08, 0], [-0.1, 2.35, 0], [0, 0, 2.24]]}, {"site": "Ta", "mean": 7.44, "tensor": [[5.24, 0, 0], [0, 7.64, 0], [0, 0, 9.43]]}, {"site": "O1", "mean": -3.07, "tensor": [[-1.64, 0, 0], [0, -4.15, 1.68], [0, 1.01, -3.42]]}, {"site": "O2", "mean": -2.6, "tensor": [[-3.76, -0.18, 0], [-0.47, -2.05, 0], [0, 0, -1.98]]}, {"site": "N", "mean": -4.04, "tensor": [[-1.5, 0, 0], [0, -4.09, -1.98], [0, -3.39, -6.55]]}], "infrared_active_frequencies_cm-1": [81, 114, 114, 140, 147, 167, 171, 194, 201, 220, 268, 353, 428, 489, 510, 518, 525, 579, 682, 994], "permittivity_that_each_adds": null, "other_optical_frequencies_cm-1": [-62, 103, 104, 110, 120, 130, 138, 186, 200, 210, 212, 262, 287, 301, 325, 334, 414, 490, 628], "highest_polar_longitudinal_frequency_cm-1": 1022}, "ground_state": {"method": "r²SCAN", "program": "dft", "energy_above_hull_meV_per_atom": 0, "magnetic_order": "none"}, "notes_on_the_results": {"notes": ["The least direct gap is only 1.40 eV in r²SCAN, whose gaps are usually too narrow, so the electronic permittivity and the figures that grow with it may be too large. In our tests r²SCAN's ε∞ was 7% above measurement in GaAs, but 29% in Cu₂O, whose band edge has d states.", "The static permittivity is too unsure to count as a result. A vibration at Γ is imaginary, at 62i cm⁻¹, so in r²SCAN the crystal would distort, unless zero-point motion or heat holds it. The ions' response holds only at a minimum. Moving the atoms along the vibration at 62i cm⁻¹ would lower the space group to C222_1. As calculated, the static permittivity would be 13.9 along a, 36.0 along b and 208 along c, with a mean of 86.1.", "The lowest optical vibration's kinetic energy is 68% O and 23% Sr, and the highest one's 83% N and 16% O.", "By site, the lowest vibration's kinetic energy is 56% O2, 23% Sr and 12% O1.", "The structure's symmetry forbids piezoelectricity."]}, "run_times": {"this_property": ["r²SCAN DFPT Γ-point phonons, permittivity and Born charges with their ground state (14 atoms, 120 k-points, further k-points of its own for the field's response): 56 s on 16 vCPUs (AMD EPYC)."]}}